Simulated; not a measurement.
{"formula": "Rb3CeAc2S6", "space_group": "C2/m", "property": "a calculation that gave no result", "of": {"calculation": "the phonons' Boltzmann equation", "settings": {"functional": "r2SCAN", "temperature": 300, "grain": 100}}, "method": {"name": "the phonons' Boltzmann equation, for the crystal as relaxed in r²SCAN+rVV10", "program": "dft"}, "notes": ["The remaining notes are on the crystal's structure and ground state.", "r²SCAN leaves the 4f electron of trivalent Ce at the Fermi level, which can make an insulator a metal. A partly filled 4f shell has several states in r²SCAN, and a calculation can end in one that is up to 0.1 eV per atom above the lowest.", "r²SCAN+rVV10 can choose the wrong magnetic order, or give one to a crystal that really has none."], "caution": "The crystal's structure or ground state is in some doubt; see the notes after the results.", "structure": {"cell": {"a": 7.573, "b": 13.116, "c": 8.024, "beta": 108.35}, "sites": [["Rb", "2a", 0, 0, 0], ["Rb", "4g", 0, 0.3329, 0], ["Ce", "2d", 0, 0.5, 0.5], ["Ac", "4h", 0, 0.1666, 0.5], ["S", "4i", 0.2449, 0, 0.7041], ["S", "8j", 0.2298, 0.3383, 0.7043]], "relaxed_in": "r²SCAN+rVV10", "starting_structure": "a calculated one from the Alexandria database"}, "ground_state": {"method": "r²SCAN+rVV10", "program": "dft", "energy_above_hull_meV_per_atom": 4, "magnetic_order": "ferromagnetic", "kind_of_order_is_decided_in_this_method": false}, "notes_on_the_results": {"notes": ["The conductivity isn't settled, since in 2 of the first 2 pairs of displaced supercells the electrons settled with other magnetic moments than the crystal's at rest.", "The remaining notes are on the crystal's structure and ground state.", "The magnetic order is undecided, since the lowest states are too close to rank with confidence. The spins lie 7.6 Å or more apart and hardly couple, so they would be paramagnetic at all but the lowest temperatures.", "Beside the open 4f shell of trivalent Ce, the gap in r²SCAN+rVV10 usually opens at the 4f levels, and one of this size was typically a third of HSE06's in our tests."]}, "run_times": {"this_calculation": ["Drawing of randomly displaced supercells: 2 s on 4 vCPUs (AMD EPYC).", "r²SCAN+rVV10 single point, with its SCF unconverged, 2 runs (60 atoms, 4 k-points, spin-polarised): 30 to 32 min each on 16 vCPUs (Intel Xeon).", "r²SCAN+rVV10 single point (60 atoms, 4 k-points, spin-polarised): 33 min on 32 vCPUs (Intel Xeon).", "r²SCAN+rVV10 single point, 3 runs (spin-polarised): from 23 min (36 atoms, 2×2×2 k-mesh) to 71 min (60 atoms, 4 k-points) on 16 vCPUs (Intel Xeon), summing to 2.2 h.", "Together these used 69 vCPU-hours."]}}